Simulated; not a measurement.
{"formula": "CsCuS4", "space_group": "P2_12_12_1", "property": "point defect", "of": {"defect": "O on S's site", "site": ["S", "4a", 0.1818, 0.9007, 0.0963]}, "method": {"name": "r²SCAN+rVV10 supercell at one k-point, searched from several starting structures in PBEsol, corrected for its size, and set against HSE06's band edges", "program": "VASP 6.6.1, with our DFT code for the band edges and the permittivity, and pydefect 0.10.1 for the correction"}, "notes": ["Charges from +2 to −2 were calculated, in a supercell of 48 atoms whose images lie 10.2 Å apart. There, at one mean-value k-point, away from Γ, VASP relaxed 21 defect structures with PBEsol, and then, with r²SCAN+rVV10, the best at each charge that the defect held. A relaxation stops, often at its first step in the second functional, once it is predicted to gain under 4 meV more in the first or 8 meV in the second, and that gain is counted. One that runs out of steps may have up to 50 meV left. The size correction (after Kumagai and Oba) uses a static permittivity of 5.4 to 8.6 by axis. Of three sites it is on the one that is lowest at a charge of 0, by 0.21 and 0.46 eV in PBEsol. Its other charges were started only there, and on another site its levels may differ. Of the four sites that S has, only three were calculated.", "O₂ is taken as no richer than at 1000 K and 1 bar, and all else is at 0 K.", "The remaining notes are on the crystal's structure and ground state.", "r²SCAN+rVV10 puts Cu's and Ag's filled d levels too high, so such a compound's gap is typically 0.6 to 1.1 eV too narrow, and can close."], "caution": "Some of these results are doubtful; see the notes after them.", "values": {"host_band_gap_eV": 2.85, "stable_charges": [0], "further_charges_may_be_stable": true, "transition_levels": [], "formation_energy_with_fermi_level_at_valence_band_top_eV": {"+2": 1.87, "0": 1.46}, "formation_energy_with_fermi_level_in_mid_gap_eV": 1.46, "growth_for_these_energies": {"favours_the_defect": "most", "chemical_potentials_from_elements_at_0_K_eV": {"O": -2.38, "S": -0.05}, "in_equilibrium_with": ["solid Cs₂S₅ from the Materials Project", "solid Cs₂SO₄ from the Materials Project"]}}, "structure": {"cell": {"a": 5.208, "b": 8.713, "c": 13.472}, "sites": [["Cs", "4a", 0.1633, 0.0713, 0.3353], ["Cu", "4a", 0.0338, 0.1423, 0.0623], ["S", "4a", 0.0682, 0.568, 0.9239], ["S", "4a", 0.1212, 0.706, 0.5926], ["S", "4a", 0.1506, 0.3597, 0.8486], ["S", "4a", 0.1818, 0.9007, 0.0963]], "relaxed_in": "r²SCAN+rVV10", "starting_structure": "a measured one from the Crystallography Open Database"}, "ground_state": {"method": "r²SCAN+rVV10", "program": "our DFT code", "energy_above_hull_meV_per_atom": 5, "magnetic_order": "none"}, "notes_on_the_results": {"notes": ["Aligned by the mean electrostatic potential, HSE06's valence-band top lies 0.55 eV below r²SCAN+rVV10's, and its conduction-band bottom 0.31 eV above r²SCAN+rVV10's, whose gap is 1.99 eV with the supercell's settings. Unless it is said below, a deep level stays put while those edges move, so its depth changes by that edge's shift.", "It isn't clear whether one of its orbitals shifts with a band edge from r²SCAN to HSE06, which leaves its donor level (between 2.40 and 2.85 eV below the conduction-band bottom) unsettled.", "At a charge of 0, it has 1 S at 1.59 Å and 1 Cu at 2.09 Å, where S had 1 S at 2.05 Å and 1 Cu at 2.29 Å, and lies 0.5 Å off the site. At a charge of −1, with one unpaired electron and 59% of the atoms' spin on two S, it has 1 S at 1.58 Å and 1 Cu at 2.11 Å, where S had 1 S at 2.05 Å and 1 Cu at 2.29 Å, and lies 0.5 Å off the site. At a charge of −2, it has 1 S at 1.60 Å, where S had 1 S at 2.05 Å and 1 Cu at 2.29 Å (of which 1 Cu is now 3.78 Å away and 1 S is now 2.66 Å away), and lies 1.7 Å off the site, and one S atom has moved 1.1 Å towards the defect's site.", "These energies put the crystal 5 meV per atom above its competing phases of other formulas, which is within the functional's error, so it is taken as level with them, which narrows the chemical potentials' range or fixes them.", "The following capture's numbers are only for information, and aren't settled, since the energy of one of its two charges isn't. At a charge of −1 the defect can capture a hole from the valence-band top, which frees 1.86 eV. The atoms then move, by 5.1 amu^½ Å in mass-weighted distance, and give 0.72 eV to phonons, so the emission peaks at 1.15 eV. Of that relaxation, 0.06 eV is the correction for the cell's size, mostly for the ions' polarisation beyond it. The motion and its forces are only those within the cell. By the forces that set off that motion, the phonons' mean energy is 17 meV, and so the Huang–Rhys factor is 41. That makes the band 0.26 eV wide at half its height in the cold, and 0.46 eV at 300 K. The two states' parabolas cross 0.46 eV up, which is the classical barrier to capture without light. Any error in HSE06's gap passes into these energies.", "At a charge of −1, but for the move of the conduction-band bottom to HSE06's, electrons are bound hardly more deeply than in the perfect crystal, if at all, and may lie on the host. So that charge isn't counted. Whether a charge more negative than 0 is stable isn't known, since that turns on an energy that this method can't give.", "These numbers aren't settled, and are only for information. With the Fermi level at the valence-band top, the formation energy came out at 1.56 eV at a charge of +1, 3.32 eV at −1 and 5.41 eV at −2. Counted from the valence-band top, the runs put the level (0/−1) at 1.86 eV and the level (−1/−2) at 2.09 eV.", "At a charge of +2, where it isn't stable, the last carriers may be the band's own, which only so small a cell holds near the defect. An electron that might trap itself beside it wasn't sought. Only the nearest neighbours are listed, so longer bonds may be left out. HSE06 often makes so wide a gap too narrow, by a few tenths of an eV or, in the widest, by over 2 eV, so levels may lie further from one edge or both than is given, and one just inside the true gap may be missed. The edges' error also passes into the formation energies of charged states, and of those with a shallow or localised carrier."], "on_the_method": {"known_error": "This sort of defect wasn't checked systematically, but donors' levels deeper than 0.1 eV were 0.4 eV from measured ones on average, and anion vacancies' 0.6 eV; formation energies were 0.5 eV off for Schottky and Frenkel pairs, nearly all in halides, and a like calculation of neutral oxygen vacancies was 0.8 eV off."}}, "run_times": {"this_property": ["Our DFT code, r²SCAN single point (24 atoms, 16 k-points): 16 s on 4 vCPUs (AMD EPYC).", "Our DFT code, r²SCAN single point (24 atoms, 60 k-points): 18 s on 16 vCPUs (AMD EPYC).", "Our DFT code, r²SCAN single point with band energies, 3 runs (24 atoms, 16 k-points): from 12 s (bands at 19 k-points) to 35 s (bands at 48 k-points) on 16 vCPUs (AMD EPYC), summing to 64 s.", "Our DFT code, HSE06 single point with band energies (24 atoms, 20 k-points, bands at 3 k-points): 5.0 min on 32 vCPUs (Intel Xeon).", "Our DFT code, r²SCAN single point with band energies (24 atoms, 54 k-points, bands at 4 k-points): 11 s on 16 vCPUs (AMD EPYC).", "Our DFT code, r²SCAN DFPT Γ-point phonons, permittivity and Born charges with their ground state (24 atoms, 30 k-points, further k-points of its own for the field's response): 2.4 min on 16 vCPUs (AMD EPYC).", "pydefect, finite-size charge corrections, 20 runs: 2 to 4 s each on 4 vCPUs, summing to 52 s.", "Its runs, timed or not, include those on the perfect crystal, and any on an element, but not those behind its hull of competing phases."]}}